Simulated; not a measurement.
{"formula": "InGa2MoO6", "space_group": "C2/c", "property": "dielectric response", "method": {"name": "r²SCAN+U (U = 2.7 eV on Mo) finite displacements for the vibrations and the Born charges, by forces and Berry phases, and HSE06 perturbation theory for the electronic permittivity, at 0 K, in its magnetic order", "program": "dft", "known_error": "In our tests of this method on magnetic insulators in which HSE06 gave a value, most of them with a U, the electronic permittivity was typically 5% from the measured one (12 crystals, whose mean errors reached 10%), and the static one typically 7% (15, many measured at room temperature, whose mean errors reached 21%), but no tested crystal had a moment on a 4d or 5d metal."}, "notes": ["The indices and the reflectance, at normal incidence, hold well below the gap and above the vibrations, and the polarisability is by Clausius and Mossotti's relation. A single permittivity is a mean over directions, and the single index and the reflectance follow from the mean electronic permittivity. The principal indices are listed lowest first, and the birefringence is their spread.", "Tensors have x along a and y in the plane of a and b, and a Born tensor is that of the atom at its site's listed position, with a row for each direction of the field. An element's sites are numbered in the structure's order.", "The listed frequencies are harmonic, at Γ and transverse, with each degenerate set given once. Stability away from Γ wasn't calculated.", "The remaining notes are on the crystal's structure and ground state.", "The gap in r²SCAN+U may be too narrow, but a U on Mo or W can also open a gap in a crystal that is really a metal.", "r²SCAN+U can choose the wrong magnetic order, or give one to a crystal that really has none."], "caution": "Some of these results are doubtful; see the notes after them.", "values": {"static_permittivity": 9.43, "electronic_permittivity": 3.97, "ionic_permittivity": 5.46, "refractive_index": 1.99, "principal_refractive_indices": [1.932, 2.0, 2.041], "birefringence": 0.109, "reflectance_below_the_gap": 0.11, "electronic_polarisability_Å3_per_formula_unit": 14.4, "static_permittivity_tensor": [[10.8, 0, 0.63], [0, 8.55, 0], [0.63, 0, 8.96]], "electronic_permittivity_tensor": [[3.74, 0, -0.03], [0, 4.0, 0], [-0.03, 0, 4.16]], "born_charges_e": [{"site": "In", "mean": 3.27, "tensor": [[2.73, 0, -0.07], [0, 3.63, 0], [-0.14, 0, 3.45]]}, {"site": "Ga", "mean": 2.96, "tensor": [[3.14, 0.11, 0.16], [-0.03, 2.77, 0], [0.12, 0.07, 2.98]]}, {"site": "Mo", "mean": 3.24, "tensor": [[2.87, 0, -0.21], [0, 3.16, 0], [-0.04, 0, 3.7]]}, {"site": "O1", "mean": -2.16, "tensor": [[-2.49, 0.19, -0.09], [0.24, -2.14, -0.04], [-0.07, -0.12, -1.86]]}, {"site": "O2", "mean": -2.01, "tensor": [[-1.57, -0.41, -0.4], [-0.38, -1.9, -0.18], [-0.41, -0.08, -2.56]]}, {"site": "O3", "mean": -2.05, "tensor": [[-1.88, -0.48, 0.46], [-0.55, -2.13, -0.13], [0.44, -0.12, -2.13]]}], "infrared_active_frequencies_cm-1": [111, 140, 154, 184, 216, 218, 237, 253, 257, 283, 283, 328, 335, 377, 401, 407, 447, 450, 517, 525, 581, 601, 619, 633, 684, 704, 718], "permittivity_that_each_adds": [0.58, 0.15, 0.1, 0.07, 0.52, 0.07, 0.02, 0.37, 0.01, 0.0, 0.03, 0.02, 0.03, 0.2, 0.52, 0.9, 0.09, 0.42, 0.65, 0.06, 0.1, 0.3, 0.0, 0.08, 0.07, 0.05, 0.04], "other_optical_frequencies_cm-1": [79, 117, 125, 141, 147, 159, 162, 180, 235, 243, 256, 280, 293, 309, 351, 366, 384, 401, 427, 441, 472, 521, 553, 563, 600, 636, 637, 656, 706, 727], "highest_polar_longitudinal_frequency_cm-1": 757}, "structure": {"cell": {"a": 9.703, "b": 9.253, "c": 5.492, "beta": 99.87}, "sites": [["In", "4e", 0, 0.0945, 0.25], ["Ga", "8f", 0.1888, 0.4103, 0.3001], ["Mo", "4e", 0, 0.7248, 0.25], ["O", "8f", 0.1147, 0.093, 0.6302], ["O", "8f", 0.1163, 0.258, 0.1121], ["O", "8f", 0.1373, 0.4258, 0.6109]], "relaxed_in": "r²SCAN+U (U = 2.7 eV on Mo)", "starting_structure": "a calculated one from the Alexandria database"}, "ground_state": {"method": "r²SCAN+U", "program": "dft", "energy_above_hull_meV_per_atom": 17, "magnetic_order": "antiferromagnetic"}, "notes_on_the_results": {"notes": ["Those differ slightly, which adds to the error of any difference between the runs, and can by itself fail a check.", "Perturbation theory here doesn't take r²SCAN with spin, so the electronic permittivity is HSE06's, on the same structure. The field's k-mesh was a little too coarse. So HSE06's response is corrected by half of the change that PBEsol+U shows from that mesh to a converged one, since HSE06's electronic permittivity changed by about that share in our tests. Uncorrected, the mean electronic permittivity is 3.94.", "Of the 5.46 that the ions add to the mean permittivity, 0.90 comes from the vibration at 407 cm⁻¹ (kinetic energy 87% O), 0.65 from that at 517 cm⁻¹ (88% O) and 0.58 from that at 111 cm⁻¹ (45% In, 23% Mo, 17% Ga and 15% O). The polar vibrations' mean frequency, weighted by what each adds and taken over inverse squares, is 236 cm⁻¹.", "The lowest optical vibration's kinetic energy is 50% In, 30% Ga and 10% O, and the highest one's 95% O.", "Where the gap without exact exchange is narrow or closed, as it is here, HSE06's electronic permittivity can be far off.", "The structure's symmetry forbids piezoelectricity.", "For comparison, the crystal was relaxed again and calculated wholly in PBEsol, with a U of 4.38 eV on Mo. Its volume there is 0.2% smaller. Its gap on the k-mesh is then 1.03 eV. That gives a mean electronic permittivity of 4.47 and a static one of 10.2, with the lowest vibration at 76 cm⁻¹. That relaxation, and any run in PBEsol with phonons or Berry phases, count in this record's times, but not in its values."]}, "run_times": {"this_property": ["r²SCAN+U finite-difference Γ-point phonons with their ground state (20 atoms, 64 k-points, spin-polarised): 14 min on 16 vCPUs (Intel Xeon).", "r²SCAN+U single point with Berry-phase polarisation, 31 runs (20 atoms, 150 k-points, spin-polarised): 32 to 70 s each on 16 vCPUs, summing to 23 min.", "HSE06 single point (20 atoms, 24 k-points, spin-polarised): 40 s on 16 vCPUs (Intel Xeon).", "HSE06 DFPT permittivity and Born charges with their ground state (20 atoms, 24 k-points, spin-polarised): 16 min on 32 vCPUs (Intel Xeon).", "PBEsol+U single point (20 atoms, 40 k-points, spin-polarised): 29 s on 4 vCPUs (AMD EPYC).", "PBEsol+U single point, 2 runs (20 atoms, 180 k-points, spin-polarised): 29 to 35 s each on 16 vCPUs.", "PBEsol+U single point with band energies, 4 runs (20 atoms, 180 k-points, spin-polarised): from 24 s (bands at 10 k-points) to 37 s (bands at 84 k-points) on 16 vCPUs, summing to 2.1 min.", "PBEsol+U DFPT permittivity and Born charges with their ground state (20 atoms, 24 k-points, spin-polarised): 96 s on 16 vCPUs (Intel Xeon).", "PBEsol+U DFPT permittivity and Born charges with their ground state (20 atoms, 64 k-points, further k-points of its own for the field's response, spin-polarised): 2.0 min on 16 vCPUs (Intel Xeon).", "PBEsol+U relaxation (20 atoms, 40 k-points, spin-polarised, 5 steps): 14 s on 16 vCPUs (AMD EPYC).", "PBEsol+U DFPT Γ-point phonons, permittivity and Born charges with their ground state (20 atoms, 64 k-points, further k-points of its own for the field's response, spin-polarised): 3.2 min on 16 vCPUs (Intel Xeon).", "Together these used 21 vCPU-hours."]}}